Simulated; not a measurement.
{"formula": "Na2TcF7", "space_group": "C2/c", "property": "refractive index and optical absorption", "method": {"name": "r²SCAN by independent particles, moved to HSE06's gap, without excitons, local fields, phonons or spin–orbit coupling", "program": "dft", "known_error": "We have no test on magnets, and in our tests on 54 other crystals with direct gaps over 1.2 eV, it missed the refractive index measured below the gap by 3% on average."}, "notes": ["In a magnet one shift for all transitions is crude, and those within an ion's own shell, which colour many such crystals, are missing.", "The onsets share the error of HSE06's gap. In our one test on a magnet of a 4d or 5d metal HSE06's gap was about 2 eV wider than the measured one, and in 44 magnetic insulators of 3d metals it missed by 0.7 eV on average.", "Coordinates of k are in the reciprocal axes of the conventional cell.", "The remaining notes are on the crystal's structure and ground state.", "r²SCAN can choose the wrong magnetic order, or give one to a crystal that really has none."], "caution": "The crystal's structure or ground state is in some doubt; see the notes after the results.", "values": {"refractive_index_at_long_wavelengths": 1.57, "electronic_permittivity": 2.48, "refractive_index_at_589_nm": 1.59, "refractive_index_at_589_nm_by_polarisation": {"at 9° from c": 1.57, "along b": 1.6, "nearly perpendicular to the bc plane": 1.61}, "birefringence_at_long_wavelengths": 0.035, "birefringence_at_589_nm": 0.038, "abbe_number": 39, "onset_of_direct_absorption_at_1_per_μm_eV": 3.96, "onset_above_band_gap_eV": 0.07, "onset_of_direct_absorption_at_10_per_μm_eV": 6.31, "direct_absorption_at_589_nm_per_μm": 0, "efficiency_of_an_ideal_solar_cell_0.5_μm_thick_by_direct_absorption_percent": 0.0}, "structure": {"cell": {"a": 12.428, "b": 6.13, "c": 8.604, "beta": 128.28}, "sites": [["Na", "8f", 0.1924, 0.0785, 0.2877], ["Tc", "4e", 0, 0.6259, 0.25], ["F", "4e", 0, 0.942, 0.25], ["F", "8f", 0.0869, 0.3288, 0.0258], ["F", "8f", 0.1193, 0.373, 0.3753], ["F", "8f", 0.1623, 0.2996, 0.7772]], "relaxed_in": "r²SCAN", "starting_structure": "a calculated one from the Alexandria database"}, "ground_state": {"method": "r²SCAN", "program": "dft", "energy_above_hull_meV_per_atom": 0, "magnetic_order": "antiferromagnetic"}, "notes_on_the_results": {"notes": ["Every transition is moved up by 1.63 eV, which makes the least direct gap 3.93 eV, as in HSE06. The band gap in HSE06 is 3.89 eV, and without phonons nothing is absorbed between the two.", "The transition across r²SCAN's least direct gap, at the zone-boundary point k = (0, 0, 0.5), is forbidden or nearly so: its Kane energy 2|p|²/m is under 0.01 eV. No transition at that point up to 3.0 eV higher has a mean Kane energy of 1 eV.", "The polarisations' onsets lie close together: their spread, from where one reaches 1 per μm to where all do, is 0.05 eV.", "Up to 11 eV, the mean ε₂, smoothed by 0.1 eV, has 6 peaks, of which the lowest in energy and the most prominent are 0.11 at 4.9 eV, 3.5 at 8.6 eV, 4.3 at 9.3 eV and 3.0 at 10.2 eV.", "The remaining notes are on the crystal's structure and ground state.", "Without a U, the gap in r²SCAN of a compound with moments on an open d shell can be several times too narrow."]}, "run_times": {"this_property": ["HSE06 single point with band energies (20 atoms, 36 k-points, bands at 6 k-points, spin-polarised): 1.8 min on 16 vCPUs (Intel Xeon).", "r²SCAN single point with independent-particle optics (20 atoms, 144 k-points, 72-point k-mesh for the optics, 149 bands, k·p interpolation between the k-points, spin-polarised): 50 s on 16 vCPUs (Intel Xeon).", "r²SCAN single point with independent-particle optics (20 atoms, 144 k-points, 1 k-point for the optics, 39 empty bands, spin-polarised): 72 s on 16 vCPUs (Intel Xeon).", "Together these used 62 vCPU-minutes."]}}